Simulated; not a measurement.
{"formula": "I", "space_group": "Cmce", "property": "relaxed structure and ground state", "method": {"name": "r²SCAN-L", "program": "VASP 6.6.1", "in_general": "The crystal is relaxed with density functional theory in VASP, a plane-wave PAW code, using r²SCAN-L, a meta-GGA functional that takes the density's Laplacian in place of the orbitals' kinetic energy, with spin. DFT starts from a learned potential's guess (PET-MAD or PET-OMat) where that lies near the starting structure, and from the starting structure too where the guess goes far. A few collinear magnetic orders are tried wherever a moment survives, and the relaxation keeps the starting symmetry unless such an order lowers it. All this is at 0 K, for perfectly ordered crystals, without zero-point energy, spin–orbit coupling, a Hubbard U or long-range dispersion forces. VASP gives the energies, forces and stresses, and our own optimiser moves the atoms and the cell, with the stress corrected for the finite cutoff. With moments it converges badly in VASP at these settings. In our tests on 16 small magnets a tenth of its runs failed, and only four crystals had a result after four or more hours on 16 CPUs. Four elements that it doesn't take here converged in it to energies that seem too low by over 0.1 eV per atom, and a compound could do the same.", "caveats": ["Spin–orbit coupling, which is left out, may narrow this gap. In our tests on 207 iodides, pooled over methods from PBE and r²SCAN to hybrids and G₀W₀, it took 0.2 eV off the gap in the median, and up to 0.5."]}, "values": {"volume_Å3_per_atom": 44.18, "density_g_per_cm3": 4.77, "formation_energy_eV_per_atom": 0.0, "band_gap_eV": 1.13, "least_direct_gap_eV": 1.21, "magnetic_order": "none"}, "structure": {"cell": {"a": 7.687, "b": 4.658, "c": 9.871}, "sites": [["I", "8f", 0, 0.1554, 0.1199]], "relaxed_in": "r²SCAN-L", "starting_structure": "a measured one from the Crystallography Open Database", "before_relaxation": {"space_group": "Cmce", "cell": {"a": 7.255, "b": 4.795, "c": 9.78}, "sites": [["I", "8f", 0, 0.15, 0.117]]}}, "measured": ["Measured at an unlisted temperature: a = 7.255 Å, b = 4.795 Å and c = 9.780 Å (Harris et al., Journal of the American Chemical Society, 1928; COD 1010091). Cells that old were often given in kX units, and so may be 0.2% too short. The relaxed volume is 3.9% larger. In the measured cell, the relaxed fractional coordinates put every atom within 0.04 Å of its measured place."], "notes_on_the_results": {"notes": ["Relaxed I: space group Cmce, 4 atoms in the primitive cell, 44.18 Å³ per atom, 4.77 g/cm³", "Neighbours: I has 1 I at 2.77 Å.", "The strongest bonds, judged by their lengths, form separate I₂ groups, and the shortest contact between those is I–I at 3.47 Å.", "Formation energy: 0.000 eV per atom, from solid I₂ (space group Cmce).", "Magnetism: no moments survive from a start with parallel spins.", "Band gap (r²SCAN-L): 1.13 eV, indirect, from Γ to a point near k = (1, 0.06, 0). The least direct gap is 1.21 eV, at Γ. Spin–orbit coupling, which is left out, may narrow this gap. In our tests on 207 iodides, pooled over methods from PBE and r²SCAN to hybrids and G₀W₀, it took 0.2 eV off the gap in the median, and up to 0.5. Here k is in the reciprocal axes of the conventional cell."]}, "run_times": {"this_calculation": ["VASP, r²SCAN-L single point (4 atoms, 32 k-points, spin-polarised, light settings): 45 s on 4 vCPUs (Intel Xeon).", "The learned potential PET-OMat, finite-difference Hessian to precondition DFT's relaxation, 2 runs (4 atoms): 9 to 10 s each on 4 vCPUs (AMD EPYC).", "VASP, r²SCAN-L relaxation (4 atoms, 32 k-points, 4 steps): 3.1 min on 4 vCPUs (AMD EPYC).", "VASP, r²SCAN-L relaxation (4 atoms, 147 k-points, 5 steps): 3.2 min on 16 vCPUs (Intel Xeon).", "VASP, r²SCAN-L single point with band energies (4 atoms, 75 k-points, bands at 146 k-points): 3.5 min on 4 vCPUs (AMD EPYC).", "Together these used 82 vCPU-minutes."]}}